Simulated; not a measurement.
{"formula": "La2Rh2In3", "space_group": "C2/m", "property": "orbital make-up of the electronic states", "method": {"name": "r²SCAN, with Löwdin's projections of the states", "program": "our DFT code", "known_error": "In our tests on 61 crystals, our DFT code and VASP agreed within 0.05 eV on a centre and 1 point on a share nine times in ten, but another choice of orbitals often changes a share by 10 to 60% of itself, and typically moves a centre by 0.1 eV, or by 0.3 for an early metal's d and 0.7 for a metal's p."}, "notes": ["Our DFT code projects the states on free atoms' orbitals, made orthogonal by Löwdin's method, and our own script averages over energy, so counts and shares are approximate.", "A shell's centre is the mean energy of the middle 80% of its filled states, over all its element's atoms, and its marks are the means around their 10% and 90% points. Its count includes its share of the bonds, so a formally empty shell has one too.", "Energies are from the Fermi level, and states are counted down to −12 eV, or −17 for La 5d, In 5s and In 5p. A shell may have gaps between its marks, so its centre is a mean and needn't be a level. Weight in a distant band can pull a mark far out, and the centre too.", "Densities of states are of both spins, and are converged to about 5%, except beside narrow peaks and in dips. Those at the Fermi level are averaged over about 0.1 eV, so beside a steep edge they take in its tail.", "The rest of the states lies in shells that aren't named, such as most elements' outer s, or in no orbital, as between the atoms. Most metals' empty p shells aren't projected on, so their neighbours' counts and shares take in part of that weight.", "The d shell of La is wide enough to take in part of the neighbours' states, so its weight in the filled states and at the Fermi level can be too high.", "The f shell of La is empty in the free atom, so its count is mixed in from other states, and its weight in the filled states and at the Fermi level depends much on the projection.", "These states are calculated without spin–orbit coupling, which would split In 5p."], "values": {"filled_shells": {"La 5d": {"electrons_per_atom": 2.1, "centre_eV": -2.35, "lower_mark_eV": -5.8, "upper_mark_eV": -0.3}, "La 4f": {"electrons_per_atom": 0.2, "centre_eV": -1.66, "lower_mark_eV": -3.5, "upper_mark_eV": -0.2}, "Rh 4d": {"electrons_per_atom": 8.4, "centre_eV": -2.3, "lower_mark_eV": -3.5, "upper_mark_eV": -1.2}, "In 5s": {"electrons_per_atom": 1.1, "centre_eV": -5.98, "lower_mark_eV": -7.7, "upper_mark_eV": -2.3}, "In 5p": {"electrons_per_atom": 2.0, "centre_eV": -2.63, "lower_mark_eV": -6.0, "upper_mark_eV": -0.5}}, "states_at_the_fermi_level_per_eV_per_atom": 0.61, "mean_states_per_eV_per_atom_in_ranges_from_the_fermi_level": {"−1.5 to 0 eV": 0.62, "−0.3 to 0 eV": 0.67, "0 to 0.3 eV": 0.56, "0 to 1.5 eV": 0.66}, "shares_at_the_fermi_level_percent": {"La 5d": 33, "In 5p": 29, "Rh 4d": 23, "La 4f": 4, "In 5s": 3, "the rest": 8}, "states_at_the_fermi_level_per_eV_per_atom_of_its_element": {"La 5d": 0.71, "La 4f": 0.085, "Rh 4d": 0.49, "In 5s": 0.047, "In 5p": 0.41}}, "structure": {"cell": {"a": 10.303, "b": 4.508, "c": 7.671, "beta": 112.85}, "sites": [["La", "4i", 0.3587, 0, 0.2186], ["Rh", "4i", 0.3716, 0, 0.7918], ["In", "2a", 0, 0, 0], ["In", "4i", 0.1363, 0, 0.4457]], "relaxed_in": "r²SCAN", "starting_structure": "a calculated one from the Alexandria database"}, "ground_state": {"method": "r²SCAN", "program": "our DFT code", "energy_above_hull_meV_per_atom": 56, "magnetic_order": "none"}, "notes_on_the_results": {"notes": ["Within 1.5 eV of the Fermi level the density of states, per eV and atom and averaged over about 0.1 eV, is highest (1.09) at −1.45 eV. Within 1.5 eV of the Fermi level it is lowest (0.42) at −0.55 eV."]}, "run_times": {"this_property": ["Our DFT code, r²SCAN single point with density of states (7 atoms, 405 k-points, 2,560-point k-mesh for the density of states): 32 s on 16 vCPUs (AMD EPYC)."]}}